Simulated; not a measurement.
{"formula": "LuCo3B2", "space_group": "P6/mmm", "property": "the elastic constants, and the bulk, shear and Young's moduli, in a hybrid", "method": {"name": "small strains in a hybrid, starting from the crystal as relaxed in B3LYP", "program": "dft", "run_in": "B3LYP", "in_general": "The crystal is strained slightly along each independent direction, in the hybrid that relaxed it and its own magnetic order. Each cell's atoms are relaxed on a coarse k-mesh, and r²SCAN's change of stress on a fine one corrects for that, except in a magnetic or correlated insulator, or where a strain nearly closes r²SCAN's gap. The moduli are Hill's means at 0 K. The DFT code relaxes the crystal and each strained cell's atoms, and gives the stresses. Our own scripts combine them and fit the constants.", "caveats": ["Those differ slightly, which adds to the error of any difference between the runs, and can by itself fail a check."]}, "caution": "Some of these results are doubtful; see the notes after them.", "values": {"bulk_modulus_in_GPa": null, "shear_modulus_in_GPa": null, "Young's_modulus_in_GPa": null}, "structure": {"cell": {"a": 5.056, "c": 2.933}, "sites": [["Lu", "1a", 0, 0, 0], ["Co", "3g", 0.5, 0, 0.5], ["B", "2c", "1/3", "2/3", 0]], "relaxed_in": "B3LYP", "starting_structure": "a measured one from the Crystallography Open Database"}, "notes_on_the_results": {"notes": ["There are no reliable elastic constants in B3LYP. A strained cell lies 7.8 meV per atom lower than it would if its stress were linear in the strain, so the stresses give no reliable elastic constants. That can happen where a strain lets an open shell's orbitals or spins settle into another state, or where the crystal is near an instability.", "A linear fit to the stresses all the same gives, in GPa, C₁₁ = 353, C₁₂ = 108, C₁₃ = 60.0, C₃₃ = 212, C₄₄ = 116 (atoms relaxed under strains of about 2%, x along a and y in the plane of a and b, averaged over magnetic domains). Hill's mean of those gives a bulk modulus of 147 GPa and a shear modulus of 116 GPa. These numbers may be far off, and don't count as results."], "on_the_method": {"caveats": ["Its ground state is ferrimagnetic by opposed spins, unequal in size or number, on sites that are all alike in the starting structure."]}}, "run_times": {"this_calculation": ["r²SCAN relaxation in a fixed cell for the elastic constants, 14 runs (6 atoms, 4,508 k-points, spin-polarised, 3 steps): 91 s to 8.9 min each on 16 vCPUs, summing to 61 min.", "B3LYP relaxation in a fixed cell for the elastic constants, 7 runs (6 atoms, 225 k-points, spin-polarised): from 4.5 min (2 steps) to 15 min (3 steps) on 16 vCPUs, summing to 56 min.", "r²SCAN single point for the elastic constants, 26 runs (6 atoms, spin-polarised): from 6 s (225 k-points) to 10 s (300 k-points) on 4 vCPUs (AMD EPYC), summing to 3.5 min.", "r²SCAN single point for the elastic constants, 14 runs (6 atoms, 4,508 k-points, spin-polarised): 55 s to 3.7 min each on 16 vCPUs, summing to 28 min.", "B3LYP single point for the elastic constants, 8 runs (6 atoms, 300 k-points, spin-polarised): 5.3 to 14 min each on 16 vCPUs, summing to 77 min.", "Together these used 59 vCPU-hours."]}}